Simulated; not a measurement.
{"formula": "KBiP2S6", "space_group": "P2_1", "property": "large polarons", "method": {"name": "r²SCAN, by Fröhlich's model and Feynman's solution of it, from the band masses, the Born charges and the vibrations at Γ", "program": "dft", "known_error": "In our tests on six simple semiconductors and halides, the electrons' coupling lay within 20% of the value that follows from measurements in five (listed by Devreese, arXiv:cond-mat/0004497) and was half of it in CuCl (whose measured phonon we took from memory), and holes, edges of d or f bands and compounds of Pb, Bi or Po weren't tested."}, "notes": ["Spin–orbit coupling is left out. Where an edge is made of the levels of Bi, other than s levels, it can change that carrier's mass severalfold, and the other values change with the mass.", "Masses are in electron masses, at the polar phonons' energy from each band edge, and α is the Fröhlich coupling. The model leaves out short-range forces, which can trap a carrier whatever its α.", "Here k is in the reciprocal vectors of the cell that is given.", "The remaining notes are on the crystal's structure and ground state.", "Without spin–orbit coupling, the gap in r²SCAN of a compound of Pb, Bi or Po can be far wider than the real one, as it is in PbTe and Bi₂Te₃.", "With spin–orbit coupling a gap in r²SCAN is usually too narrow, so it needn't be nearer the real one than the gap without."], "values": {"electron_frohlich_coupling": null, "electron_polaron_binding_meV": null, "electron_polaron_mass_m_e": null, "hole_frohlich_coupling": 3.96, "hole_polaron_binding_meV": 86, "hole_polaron_mass_m_e": 4.6, "mean_longitudinal_polar_phonon_meV": 21}, "structure": {"cell": {"a": 6.689, "b": 7.558, "c": 9.932, "beta": 92.1}, "sites": [["K", "2a", 0.1976, 0, 0.0026], ["Bi", "2a", 0.2929, 0.7396, 0.4847], ["P", "2a", 0.1873, 0.2886, 0.328], ["P", "2a", 0.2982, 0.511, 0.201], ["S", "2a", 0.0738, 0.7029, 0.7523], ["S", "2a", 0.0905, 0.702, 0.2289], ["S", "2a", 0.155, 0.4019, 0.5153], ["S", "2a", 0.3272, 0.4268, 0.0154], ["S", "2a", 0.4071, 0.0998, 0.3288], ["S", "2a", 0.4489, 0.0887, 0.6903]], "relaxed_in": "r²SCAN", "starting_structure": "a measured one from the Crystallography Open Database"}, "ground_state": {"method": "r²SCAN", "program": "dft", "energy_above_hull_meV_per_atom": 0, "magnetic_order": "none"}, "notes_on_the_results": {"notes": ["ε∞ is 5.45 and ε₀ is 14.0, and 1/ε∞ − 1/ε₀, as a mean over directions, is 0.111. The longitudinal polar modes that screen most lie between 11 and 66 meV. One mean stands for them only roughly.", "Electrons, at a point near k = (0.3, 0, 0.39): the conductivity mass is 3.9, and α uses ⟨√m⟩² = 2.5. Summed over the polar modes, α is 4.71, and with a mean phonon of 21 meV the length √(ħ/2mω) is 8.7 Å. The polaron is bound by 104 meV, and its mass is 14. By direction and band, the masses run from about 1.6 to 5.0 or more, so one mass stands for them only roughly. The conductivity mass and the polaron's mass are unsure, since they depend on how the band is interpolated and averaged between the calculated directions. The band is no ellipsoid, and by a rough estimate its warping could change the polaron's mass by a tenth to a fifth. None of these numbers for the electrons counts as a value, since in r²SCAN another valley at a point near k = (0, 0.16, 0), or a flat stretch of the band, lies within 0.05 eV of their edge, and the model leaves that out.", "Holes, at the zone-boundary point k = (0.5, 0, 0): the conductivity mass is 1.6, and α uses ⟨√m⟩² = 1.7. Summed over the polar modes, α is 3.96, and with a mean phonon of 21 meV the length √(ħ/2mω) is 10.4 Å. The polaron is bound by 85.9 meV, and its mass is 4.6. With the band's anisotropy, the coupling adds to the polaron's mass, to first order, as α = 4.66 would in a round band. By direction and band, the masses run from about 0.79 to 4.9 or more, so one mass stands for them only roughly. Another valley at a point near k = (0.02, 0.44, −0.08), 0.12 eV further from the gap, is left out.", "Each band within 0.12 eV of an edge is calculated out to 0.4 Å⁻¹ from it, and interpolated smoothly between the calculated directions. The conductivity mass is from the carriers' mean squared speed in those bands, by Boltzmann's weights. Their kT is set to two fifths of the phonons' energy, so that a parabolic band's current would be carried at that energy.", "For the coupling and the range of masses, a band is taken as a parabola in each direction, which understates α and the polaron's mass where it flattens further out. Where it doesn't reach the phonons' energy, the parabola is fitted where it comes nearest to that, and is rough. In the coupling, a split-off band counts by its Boltzmann factor at 300 K, or is left out if it's over 0.04 eV away and flat in some direction. A polaron's mass is the conductivity mass times the factor that Feynman's whole solution gives for the ellipsoid that best fits its band."]}, "run_times": {"this_property": ["r²SCAN DFPT Γ-point phonons, permittivity and Born charges with their ground state (20 atoms, 36 k-points, further k-points of its own for the field's response): 98 s on 16 vCPUs (AMD EPYC).", "r²SCAN single point with band energies, 6 runs (20 atoms, 24 k-points): from 11 s (bands at 16 k-points) to 40 s (bands at 105 k-points) on 16 vCPUs (AMD EPYC), summing to 2.0 min.", "r²SCAN single point with band energies, 2 runs (20 atoms, 24 k-points): 16 s (bands at 1 k-point) and 25 s (bands at 10 k-points) on 4 vCPUs (AMD EPYC).", "Together these used 61 vCPU-minutes."]}}